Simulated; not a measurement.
{"formula": "K3Sc(PO4)2", "space_group": "P-3", "property": "band gap", "method": {"name": "HSE06, without phonons or spin–orbit coupling, but for the values that name the coupling", "program": "dft"}, "structure": {"cell": {"a": 9.456, "c": 7.57}, "sites": [["K", "1a", 0, 0, 0], ["K", "2d", "1/3", "2/3", 0.0074], ["K", "6g", 0.0018, 0.3345, 0.2561], ["Sc", "1b", 0, 0, 0.5], ["Sc", "2d", "1/3", "2/3", 0.5321], ["P", "6g", 0.0119, 0.672, 0.273], ["O", "6g", 0.0069, 0.1832, 0.6603], ["O", "6g", 0.0657, 0.6996, 0.082], ["O", "6g", 0.1444, 0.6624, 0.3861], ["O", "6g", 0.1535, 0.4878, 0.7017]], "relaxed_in": "r²SCAN", "starting_structure": "a measured one from the Crystallography Open Database"}, "values": {"band_gap_eV": 6.39, "gap_type": "indirect", "valence_top_at": "A", "conduction_bottom_at": "Γ", "least_direct_gap_eV": 6.46, "least_direct_gap_at": "A", "band_gap_with_spin_orbit_eV": 6.38}, "ground_state": {"method": "r²SCAN", "program": "dft", "energy_above_hull_meV_per_atom": 0, "band_gap_eV": 4.97, "magnetic_order": "none"}, "notes_on_the_results": {"notes": ["The gap with spin–orbit coupling is HSE06's, less the 0.01 eV that the coupling takes from the gap in r²SCAN on this structure."], "on_the_method": {"known_error": "In our tests on 19 crystals other than halides to which it gave over 6 eV, HSE06 missed the measured gap, mostly an edge of absorption, by 0.65 eV on average, and was usually too narrow."}}, "run_times": {"this_property": ["HSE06 single point with band energies (42 atoms, 9 k-points, bands at 4 k-points): 50 s on 16 vCPUs (AMD EPYC).", "r²SCAN+SOC single point with band energies (42 atoms, 18 k-points, with a search for the band edges over many further k-points): 31 s on 16 vCPUs (AMD EPYC).", "Together these used 22 vCPU-minutes.", "Of these, the runs added for a study of the band edges with spin–orbit coupling (methods run: r²SCAN+SOC) used 8.3 vCPU-minutes.", "A calculation may also rest on runs that weren't added for it."]}}